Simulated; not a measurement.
{"formula": "Ta6Co16Si7", "space_group": "Fm-3m", "property": "surface energy and work function", "of": {"face": "(1 1 1)", "terminations": ["3 Ta, with 3 Co at 0.21 Å beneath it as cut", "3 Co, with Co2Si4 at 0.76 Å beneath it as cut"]}, "method": {"name": "r²SCAN on a slab", "program": "dft", "known_error": "In our r²SCAN tests on four faces of Fe and Ni, work functions were 0.25 to 1.0 eV too low, and Fe's mean surface energy matched measurement; other magnets' are untested."}, "notes": ["The slab was started in the crystal's magnetic order, and no other was tried at the face.", "The surface stress is rough: in our test on one face of a metal, it went from 0.8 to 1.9 N/m with the mesh and the thickness.", "The moments are sizes, for each element's outermost atoms, however deep those lie. Each is within a sphere whose radius is about 0.4 of its atom's shortest bond, so a change in that bond at the face changes the value by that alone.", "The cut breaks 22.4 Co–Co (2.49 to 2.63 Å), 22.4 Ta–Co (2.71 to 2.72 Å), 13.1 Co–Si (2.27 to 2.45 Å) and 11.2 Ta–Si (2.83 Å) bonds per nm², for the two new faces together.", "The slab's two sides differ, so its energy and stress are their means, and any pair of numbers is in the order of the terminations.", "The slab is bare and stoichiometric. A learned potential (PET-OMat) chose its cut and starting positions, from which r²SCAN relaxed it, with its middle held. A reconstruction may have been missed, and no other thickness was tried.", "The values leave out spin–orbit coupling.", "The remaining notes are on the crystal's structure and ground state.", "r²SCAN can give a metal moments that are too large, or that the real one lacks, and can choose the wrong order."], "caution": "The crystal's structure or ground state is in some doubt; see the notes after the results.", "structure": {"cell": {"a": 11.122}, "sites": [["Ta", "24e", 0.2968, 0, 0], ["Co", "32f", 0.1183, 0.1183, 0.1183], ["Co", "32f", 0.3295, 0.3295, 0.3295], ["Si", "4a", 0, 0, 0], ["Si", "24d", 0, 0.25, 0.25]], "relaxed_in": "r²SCAN", "starting_structure": "a calculated one from the Materials Project", "slab": {"atoms": 58, "thickness_A": 12.8, "surface_cell": {"a": 7.86, "b": 7.86, "gamma": 120.0}}}, "values": {"mean_surface_energy_J_per_m2": 2.85, "work_function_eV": [4.65, 4.28], "mean_tensile_surface_stress_averaged_over_directions_N_per_m": 1.3, "outer_atoms_move_out_from_slab_middle_A": [{"Ta": -0.25}, {"Co": -0.17}], "moment_within_spheres_of_topmost_atoms_μB": [{"Co": 1.29}, {"Co": 1.65}], "their_moment_within_spheres_in_the_crystal_μB": [{"Co": 1.11}, {"Co": 0.87}]}, "ground_state": {"method": "r²SCAN", "program": "dft", "energy_above_hull_meV_per_atom": 0, "magnetic_order": "antiferromagnetic", "kind_of_order_is_decided_in_this_method": false}, "notes_on_the_results": {"notes": ["Another cut of this face gives 2.77 J/m², as the mean of its two sides.", "The remaining notes are on the crystal's structure and ground state.", "The magnetic order is undecided, since the lowest states are too close to rank with confidence."]}, "run_times": {"this_property": ["The learned potential PET-OMat, first guess at the structure, which DFT may not use (29 atoms): 8 s on 4 vCPUs (AMD EPYC).", "The learned potential PET-OMat, screening and relaxations of candidate slabs, 3 runs (at most 96 atoms): from 52 s (1 face) to 75 s (3 faces) on 16 vCPUs (AMD EPYC), summing to 3.0 min.", "r²SCAN relaxation in a fixed cell (87 atoms, 20 k-points, spin-polarised, cell with vacuum, 6 steps): 26 s on one H100 GPU.", "r²SCAN relaxation in a fixed cell, 4 runs (58 atoms, 25 k-points, spin-polarised, cell with vacuum): from 4.8 min (7 steps) to 6.8 min (6 steps) on 16 vCPUs (Intel Xeon), summing to 23 min.", "r²SCAN single point (87 atoms, 35 k-points, spin-polarised, cell with vacuum): 14 s on one H100 GPU.", "r²SCAN single point, 6 runs (spin-polarised): from 2.5 min (58 atoms, 49 k-points, cell with vacuum) to 6.8 min (29 atoms, 588 k-points) on 16 vCPUs, summing to 27 min.", "r²SCAN single point (58 atoms, 49 k-points, spin-polarised, cell with vacuum): 7.6 min on 4 vCPUs (Intel Xeon 6975P-C).", "Together these used 15 vCPU-hours and 40 s of an H100.", "These runs were for 5 cuts of its faces together."]}}